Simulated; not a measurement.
{"formula": "Y2Au3Ga5", "space_group": "P-4m2", "property": "electric field gradients and quadrupole couplings", "method": {"name": "r²SCAN", "program": "dft", "known_error": "These runs use's own PAW data, which differ from the ground state's."}, "notes": ["The gradients are for atoms at rest. Vzz is the tensor's principal value of largest size. A coupling is the size of eQVzz/h, for the isotope's tabulated quadrupole moment Q (Stone, IAEA, INDC(NDS)-0833, 2021). A site's number counts its element's sites in the structure's order.", "Spin–orbit coupling is left out, which can move the gradients at and beside Au. In our tests it moved some heavy elements' by next to nothing, and Bi's in Bi₂Se₃ by over half."], "caution": "Some of these results are doubtful; see the notes after them.", "values": {"sites": {"Y": {"Vzz_1e21_V_per_m2": 4.9, "asymmetry": 0.13}, "Au1": {"Vzz_1e21_V_per_m2": -14.1, "asymmetry": 0.0, "Vzz_axis": "along c", "isotope": "197Au", "quadrupole_coupling_size_MHz": 186, "highest_NQR_line_MHz": 93.1}, "Au2": {"Vzz_1e21_V_per_m2": -4.85, "asymmetry": 0.02, "Vzz_axis": "along c (towards a neighbouring Ga)", "isotope": "197Au", "quadrupole_coupling_size_MHz": 64.2, "highest_NQR_line_MHz": 32.1}, "Ga1": {"Vzz_1e21_V_per_m2": -5.55, "asymmetry": 0.0, "isotope": "69Ga", "quadrupole_coupling_size_MHz": 23.0, "highest_NQR_line_MHz": 11.5}, "Ga2": {"Vzz_1e21_V_per_m2": -3.2, "asymmetry": 0.0, "isotope": "69Ga", "quadrupole_coupling_size_MHz": 13.2, "highest_NQR_line_MHz": 6.61}, "Ga3": {"Vzz_1e21_V_per_m2": -2.84, "asymmetry": 0.0, "isotope": "69Ga", "quadrupole_coupling_size_MHz": 11.8, "highest_NQR_line_MHz": 5.88}, "Ga4": {"Vzz_1e21_V_per_m2": 2.04, "asymmetry": 0.54, "isotope": "69Ga", "quadrupole_coupling_size_MHz": 8.42, "highest_NQR_line_MHz": 4.41}}}, "structure": {"cell": {"a": 4.175, "c": 11.063}, "sites": [["Y", "2g", 0, 0.5, 0.2443], ["Au", "1a", 0, 0, 0], ["Au", "2g", 0, 0.5, 0.6393], ["Ga", "1b", 0.5, 0.5, 0], ["Ga", "1c", 0.5, 0.5, 0.5], ["Ga", "1d", 0, 0, 0.5], ["Ga", "2g", 0, 0.5, 0.8612]], "relaxed_in": "r²SCAN", "starting_structure": "a guess, made by putting other elements into another crystal's structure, and relaxing or resizing it with learned potentials"}, "ground_state": {"method": "r²SCAN", "program": "dft", "energy_above_hull_meV_per_atom": 0, "magnetic_order": "none"}, "notes_on_the_results": {"notes": ["By Löwdin's projections in the DFT code, Au1's d orbitals hold 9.56 electrons, and dxy + dx²−y² − (dxz + dyz)/2 − dz² is +0.02, with z along the axis of Vzz; Au2's d orbitals hold 9.52 electrons, and dxy + dx²−y² − (dxz + dyz)/2 − dz² is +0.02, with z along the axis of Vzz. These counts move charge from anions to cations, so they compare only between sites with like neighbours, and to about 0.03 electron. A positive imbalance makes Vzz more positive, but uneven p orbitals, which aren't counted, often outweigh it.", "The gradient at Au1 and Au2 is less sure than the known error says. Those of linear gold(I) were 11 to 38% too small, and those of square-planar gold(III) up to 1.9 mm/s off, most of all where the measured one is near zero.", "At Y, Ga1, Ga2, Ga3 and Ga4, a coarser mesh of k-points may change the gradient by up to a quarter, or by 0.04 × 10²¹ V/m² where it is small."]}, "run_times": {"this_property": ["r²SCAN single point with electric field gradients (10 atoms, 1,960 k-points): 3.1 min on 4 vCPUs (Intel Xeon).", "r²SCAN single point with electric field gradients on a coarser k-mesh as a check (10 atoms, 968 k-points): 43 s on 4 vCPUs (Intel Xeon).", "r²SCAN single point (10 atoms, 432 k-points): 65 s on 4 vCPUs (Intel Xeon).", "Together these used 20 vCPU-minutes."]}}